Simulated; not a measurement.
{"formula": "C8H6N4O2", "space_group": "P2_1/c", "property": "electric field gradients and quadrupole couplings", "method": {"name": "r²SCAN+rVV10", "program": "dft", "known_error": "In our tests on 74 crystals, 83 quadrupole couplings of various elements lay typically 10% from the measured ones, and within 25% four times in five, though small ones can be far off."}, "notes": ["The gradients are for atoms at rest. Vzz is the tensor's principal value of largest size. A coupling is the size of eQVzz/h, for the isotope's tabulated quadrupole moment Q (Stone, IAEA, INDC(NDS)-0833, 2021). A site's number counts its element's sites in the structure's order.", "Our tests had no ²H, and no ¹⁴N in a molecule. Where water or a CH₃, NH₃ or NH₄ group turns, a measured coupling is an average, and can be far smaller.", "The remaining notes are on the crystal's structure and ground state.", "In a crystal of molecules, the gap in r²SCAN+rVV10 was typically 35 to 45% narrower than by G₀W₀ in our tests."], "caution": "The crystal's structure or ground state is in some doubt; see the notes after the results.", "values": {"sites": {"C1": {"Vzz_1e21_V_per_m2": 3.37, "asymmetry": 0.22}, "C2": {"Vzz_1e21_V_per_m2": 1.74, "asymmetry": 0.72}, "C3": {"Vzz_1e21_V_per_m2": -3.06, "asymmetry": 0.7}, "C4": {"Vzz_1e21_V_per_m2": 3.21, "asymmetry": 0.06}, "C5": {"Vzz_1e21_V_per_m2": -2.85, "asymmetry": 0.39}, "C6": {"Vzz_1e21_V_per_m2": 2.98, "asymmetry": 0.33}, "C7": {"Vzz_1e21_V_per_m2": 3.71, "asymmetry": 0.12}, "C8": {"Vzz_1e21_V_per_m2": 3.44, "asymmetry": 0.77}, "H1": {"Vzz_1e21_V_per_m2": 2.85, "asymmetry": 0.06, "isotope": "2H", "quadrupole_coupling_size_MHz": 0.197, "highest_NQR_line_MHz": 0.151}, "H2": {"Vzz_1e21_V_per_m2": 2.89, "asymmetry": 0.04, "isotope": "2H", "quadrupole_coupling_size_MHz": 0.2, "highest_NQR_line_MHz": 0.152}, "H3": {"Vzz_1e21_V_per_m2": 2.77, "asymmetry": 0.07, "isotope": "2H", "quadrupole_coupling_size_MHz": 0.191, "highest_NQR_line_MHz": 0.147}, "H4": {"Vzz_1e21_V_per_m2": 2.89, "asymmetry": 0.08, "isotope": "2H", "quadrupole_coupling_size_MHz": 0.199, "highest_NQR_line_MHz": 0.154}, "H5": {"Vzz_1e21_V_per_m2": 2.76, "asymmetry": 0.06, "isotope": "2H", "quadrupole_coupling_size_MHz": 0.191, "highest_NQR_line_MHz": 0.146}, "H6": {"Vzz_1e21_V_per_m2": 2.28, "asymmetry": 0.15, "isotope": "2H", "quadrupole_coupling_size_MHz": 0.158, "highest_NQR_line_MHz": 0.124}, "O1": {"Vzz_1e21_V_per_m2": -14.9, "asymmetry": 0.14, "isotope": "17O", "quadrupole_coupling_size_MHz": 9.2, "highest_NQR_line_MHz": 2.75}, "O2": {"Vzz_1e21_V_per_m2": 12.6, "asymmetry": 0.16, "isotope": "17O", "quadrupole_coupling_size_MHz": 7.78, "highest_NQR_line_MHz": 2.32}, "N1": {"Vzz_1e21_V_per_m2": -9.28, "asymmetry": 0.69, "Vzz_axis": "at 44° to its shortest bond (to N)", "isotope": "14N", "quadrupole_coupling_size_MHz": 4.59, "highest_NQR_line_MHz": 4.23}, "N2": {"Vzz_1e21_V_per_m2": -9.75, "asymmetry": 0.36, "Vzz_axis": "at 53° to its shortest bond (to N)", "isotope": "14N", "quadrupole_coupling_size_MHz": 4.82, "highest_NQR_line_MHz": 4.04}, "N3": {"Vzz_1e21_V_per_m2": -5.5, "asymmetry": 0.59, "Vzz_axis": "at 89° to its shortest bond (to C)", "isotope": "14N", "quadrupole_coupling_size_MHz": 2.72, "highest_NQR_line_MHz": 2.44}, "N4": {"Vzz_1e21_V_per_m2": -7.89, "asymmetry": 0.55, "Vzz_axis": "at 42° to its shortest bond (to C)", "isotope": "14N", "quadrupole_coupling_size_MHz": 3.9, "highest_NQR_line_MHz": 3.47}}}, "structure": {"cell": {"a": 3.606, "b": 15.898, "c": 13.658, "beta": 105.13}, "sites": [["C", "4e", 0.0679, 0.0077, 0.3684], ["C", "4e", 0.0926, 0.5607, 0.8062], ["C", "4e", 0.0732, 0.0513, 0.7982], ["C", "4e", 0.107, 0.5825, 0.1711], ["C", "4e", 0.2035, 0.1972, 0.8704], ["C", "4e", 0.2457, 0.5236, 0.3383], ["C", "4e", 0.2603, 0.5911, 0.275], ["C", "4e", 0.3101, 0.6369, 0.8521], ["H", "4e", 0.1219, 0.6336, 0.1198], ["H", "4e", 0.1965, 0.0021, 0.4489], ["H", "4e", 0.2939, 0.2261, 0.809], ["H", "4e", 0.3708, 0.5282, 0.4192], ["H", "4e", 0.3949, 0.6493, 0.3074], ["H", "4e", 0.4419, 0.1873, 0.5195], ["O", "4e", 0.4076, 0.6932, 0.8033], ["O", "4e", 0.3993, 0.636, 0.9523], ["N", "4e", 0.003, 0.1018, 0.9593], ["N", "4e", 0.0742, 0.1698, 0.0116], ["N", "4e", 0.0823, 0.1175, 0.8692], ["N", "4e", 0.2004, 0.2304, 0.9584]], "relaxed_in": "r²SCAN+rVV10", "starting_structure": "a measured one from the Crystallography Open Database"}, "ground_state": {"method": "r²SCAN+rVV10", "program": "dft", "energy_above_hull_meV_per_atom": 294, "magnetic_order": "none"}, "notes_on_the_results": {"notes": ["By Löwdin's projections, N1's p orbital along the axis of Vzz holds 1.46 electrons, and the two across it 1.06 each on average; N2's p orbital along the axis of Vzz holds 1.48 electrons, and the two across it 1.04 each on average; N4's p orbital along the axis of Vzz holds 1.50 electrons, and the two across it 1.14 each on average. These counts move charge from anions to cations, so they compare only between sites with like neighbours, and to about 0.03 electron. In our tests such counts followed large changes of a gradient, but not always those of about 10%.", "The remaining notes are on the crystal's structure and ground state.", "Its volume ends 7% smaller and its cell's a ends 6% shorter than in the measured structure from which it began. The calculation leaves out thermal and zero-point expansion."]}, "run_times": {"this_property": ["r²SCAN+rVV10 single point with electric field gradients (80 atoms, 56 k-points): 27 s on 16 vCPUs (AMD EPYC).", "r²SCAN+rVV10 single point (80 atoms, 56 k-points): 67 s on 16 vCPUs (Intel Xeon).", "Together these used 25 vCPU-minutes."]}}